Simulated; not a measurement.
{"formula": "AgRuF7", "space_group": "P2_1/c", "property": "pair of antisites", "of": {"defect": "Ag and Ru on each other's sites", "charge": 0}, "method": {"name": "r²SCAN+rVV10 supercell, relaxed in a fixed cell", "program": "dft", "known_error": "It wasn't checked against measurement; in our tests larger cells changed it by up to 0.52 eV, and may change it by more where the two atoms aren't neighbours or leave their sites."}, "notes": ["Two nearby atoms of unlike elements, from among Ag and Ru, were exchanged in an antiferromagnetic supercell of 72 atoms that repeats every 9.9 Å, and all atoms were relaxed in the fixed cell.", "Only the neutral defect was calculated, though in a crystal with a gap a charged one may cost less.", "The remaining notes are on the crystal's structure and ground state.", "A non-collinear magnetic order, of which none was calculated, may be lower.", "Without a U, the gap in r²SCAN+rVV10 of a compound with moments on an open d shell can be several times too narrow.", "r²SCAN+rVV10 can choose the wrong magnetic order, or give one to a crystal that really has none."], "caution": "The crystal's structure or ground state is in some doubt; see the notes after the results.", "values": {"energy_to_exchange_two_nearby_atoms_eV": 3.16}, "structure": {"cell": {"a": 8.362, "b": 5.349, "c": 11.865, "beta": 112.99}, "sites": [["Ag", "4e", 0.1552, 0.1882, 0.2215], ["Ru", "4e", 0.2868, 0.6943, 0.0563], ["F", "4e", 0.0251, 0.6212, 0.7349], ["F", "4e", 0.0486, 0.7438, 0.4973], ["F", "4e", 0.2741, 0.5267, 0.1957], ["F", "4e", 0.2443, 0.1023, 0.4713], ["F", "4e", 0.3238, -0.0036, 0.1491], ["F", "4e", 0.3053, 0.6311, 0.4294], ["F", "4e", 0.4761, 0.1359, 0.3781]], "relaxed_in": "r²SCAN+rVV10", "starting_structure": "a measured one from the Crystallography Open Database"}, "ground_state": {"method": "r²SCAN+rVV10", "program": "dft", "energy_above_hull_meV_per_atom": 0, "magnetic_order": "antiferromagnetic"}, "notes_on_the_results": {"notes": ["The cheapest pair is Ag–Ru (4.21 Å), whose exchange takes 3.16 eV.", "The mean distance to the atoms that were nearest to each site goes from 2.10 to 1.92 Å with Ru on Ag's site (4 F, which end at 1.84 to 2.00 Å) and from 1.87 to 2.18 Å with Ag on Ru's site (6 F, which end at 1.89 to 2.90 Å). Those atoms are each site's nearest before the swap, and needn't be so afterwards. The distances that shorten by 0.4 Å or more, to under 3.6 Å, are 1 F–Ru from 2.80 to 1.81 Å, 1 F–Ru from 2.51 to 1.97 Å, 1 Ag–F from 2.61 to 2.09 Å, 1 Ag–F from 2.80 to 2.32 Å, 1 Ag–F from 3.29 to 2.53 Å, 2 Ag–F from 3.33 to 2.87 Å and 26 more, which may include new bonds. In all, 1 Ag and 6 F move by 0.7 to 1.4 Å.", "The exchanged atoms' moments: Ru +1.2 μB, against +1.5 on its own site; Ag +0.0 μB, against −0.4 on its own site. Each is counted in a sphere whose size follows the atom's shortest bond, so part of a change can come from that. The crystal's gap in r²SCAN+rVV10 is 0.84 eV, and the swap leaves 2.0 electrons in it, about 0.5 eV above the valence band. Its empty levels lie down to about 0.1 eV under the conduction band, and further filled levels lie up to about 0.1 eV above the valence band.", "A learned potential (PET-OMat) gave DFT its first guesses. It also pushed the atoms around this pair to look for other minima, and the lowest that it reached in that way led DFT to the same energy as another starting structure. Also relaxed: Ag–Ru (3.92 Å), 0.14 eV higher; Ag–Ru (3.75 Å), 0.60 eV higher; Ag–Ru (3.70 Å), 0.71 eV higher.", "The remaining notes are on the crystal's structure and ground state.", "Its volume ends 6% smaller than in the measured structure from which it began. The calculation leaves out thermal and zero-point expansion.", "The ground state leaves out spin–orbit coupling, which is strong on Ru, and can change or remove the moments, and with them the order and any gap."]}, "run_times": {"this_property": ["The learned potential PET-OMat, relaxations of a supercell with an antisite pair (72 atoms, 4 defect positions): 2.6 min on 16 vCPUs (AMD EPYC).", "r²SCAN+rVV10 relaxation in a fixed cell, 8 runs (72 atoms, 15 k-points, spin-polarised): from 2.2 min (5 steps) to 5.1 min (12 steps) on 16 vCPUs (AMD EPYC), summing to 28 min.", "r²SCAN+rVV10 single point, 24 runs (spin-polarised): from 29 s (36 atoms, 30 k-points) to 5.1 min (72 atoms, 48 k-points) on 16 vCPUs (AMD EPYC), summing to 42 min.", "Together these used 19 vCPU-hours.", "Its runs, timed or not, include those on the perfect crystal."]}}